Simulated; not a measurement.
{"molecule": "GeCl3(OMe)", "what": "The cross section and rate for the ionisation of trichloro(methoxy)germane by electrons, with its polarisability, in the gas", "formula": "CH3Cl3GeO", "ligands": {"OMe": "methoxo"}, "about": "Each species is calculated as one molecule in vacuum, in its lowest form found. Molecules are chosen to fill series, and some have never been made.", "series": ["The ions of MCl3(OMe), in the gas", "The ions of Ge(OMe)X3, in the gas", "The ions of GeCl3X, in the gas", "The ions of GeClₙ(OMe), in the gas", "The ions of GeCl₄₋ₙ(OMe)ₙ, in the gas"], "method": {"structure": "The lowest form found of the neutral, a singlet, from starts that the learned potential OrbMol-v2 proposed. It was relaxed in ωB97X-D3(BJ), in PySCF.", "cross_section": "The binary-encounter-Bethe (BEB) model of Kim and Rudd (Phys. Rev. A 50, 3954), a formula with no fitted constant, on the binding and kinetic energies of Hartree–Fock orbitals from PySCF 2.15.1. Those are in def2-TZVP. The level with the largest share (50%) of the orbital that ωB97X-D3(BJ)'s ion lacks is moved to ωB97M-V's vertical ionisation energy, as is any that lies above that, and the others keep Hartree–Fock's energies, which are often too deep. The rates depend strongly on those levels, so they're rougher than the peak. It's the total over all the ions that a collision gives, but leaves out excitation followed by autoionisation. Orbitals of like energies are listed together. Atoms beyond Ne have that basis uncontracted, and SBKJC core potentials, after Huo and Kim (Chem. Phys. Lett. 319, 576). Ionisation from those cores is left out.", "on_G₀W₀'s_levels": "The same sum, on ωB97X-D3(BJ)'s orbitals in that basis, with their binding energies from PySCF's G₀W₀ (density-fitted, by analytic continuation), and with no level moved. Each estimates a band of the photoelectron spectrum, without spin–orbit coupling, though beyond about 20 eV a real band often breaks up into satellites. Levels that DFT puts deeper than 40 eV only keep DFT's energies, and are marked so. A level's make-up is Löwdin's, in the free atoms' orbitals.", "dipole_and_polarisability": "ωB97M-V without its VV10 term, in PySCF, with all electrons in x2c-TZVPPall and diffuse functions. The polarisability is the electronic part alone, from the dipole in small static fields."}, "checks_against_measurements": ["On 13 measured peak cross sections of main-group molecules (etchants, CO2 and halides of Si, Ga, Ge and Sn), BEB on Hartree–Fock's levels is off by a mean of 1.54 Å² (20.6%), and it misses the limits that were set beforehand (20% in values, 50% in their differences, and 85% of those with the right sign). Its mean signed error is -9.8%, and its largest is 3.71 Å². Its differences between related molecules are 38% off, and 10 of the 11 that are clearly not zero have the right sign. On those 13, BEB on G₀W₀'s levels is off by 22.7%, and misses the limits too. On 7 more (alcohols, oxides of nitrogen and C2H2), which are too few to judge, the two are off by 12.5% and 20.6%, or 16.1% and 19.5% with a rough value for SiMe4.", "The rates, and the cross sections away from the peak, aren't checked.", "On 240 measured photoelectron bands up to 20 eV, of 50 small closed-shell molecules with no metal (matched in order), G₀W₀ is off by a mean of 0.24 eV (1.6%) and at most 1.0 eV, which passes the limit of 3% that was set beforehand. On 58 measured first bands of closed shells, many with heavy atoms, G₀W₀ is off by a mean of 0.15 eV (1.3%) and at most 0.5 eV, which passes the limit of 3% that was set beforehand. Radicals' aren't checked.", "On 16 measured polarisabilities (of hydrides, halides, three metallocenes and OsO4), ωB97M-V is off by a mean of 0.31 Å³ (3.6%), which passes the limit of 6% that was set beforehand, as do its trends. It had no case like this one, so this counts as unchecked."], "vertical_ionisation_energy_eV": {"ωB97M-V": 11.13, "PBE0-D3(BJ)": 10.9, "r²SCAN-D4": 10.61, "B2GP-PLYP-D3(BJ)": 11.25, "CCSD(T)": 11.3}, "Hartree–Fock_orbitals_[binding_eV,kinetic_eV,electrons]": [[12.9, 25.5, 4], [13.0, 36.6, 2, "moved to the ionisation energy"], [13.2, 37.6, 4], [13.6, 23.5, 4], [14.1, 31.4, 2], [15.3, 23.0, 4], [17.2, 40.6, 2], [17.6, 30.1, 2], [17.8, 35.2, 2], [20.2, 28.9, 2], [25.7, 40.8, 2], [30.0, 14.7, 4], [31.1, 13.6, 2], [37.2, 68.0, 2], [307.4, 436.0, 2], [560.2, 794.5, 2]], "BEB_cross_section_Å²": {"12 eV": 0.0816, "15 eV": 1.19, "20 eV": 4.62, "30 eV": 9.78, "50 eV": 14.3, "70 eV": 15.3, "100 eV": 15.0, "200 eV": 11.9, "500 eV": 6.95, "1000 eV": 4.2}, "its_peak": {"eV": 76, "Å²": 15.3}, "BEB_rate_coefficient_for_Maxwellian_electrons_m³_per_s": {"kT = 2 eV": {"value": 1.6e-16, "with_the_methods'_highest_and_lowest_ionisation_energies": [1.6e-16, 1.8e-16]}, "kT = 3 eV": {"value": 1.9e-15, "with_the_methods'_highest_and_lowest_ionisation_energies": [1.8e-15, 2e-15]}, "kT = 5 eV": {"value": 1.6e-14, "with_the_methods'_highest_and_lowest_ionisation_energies": [1.5e-14, 1.6e-14]}, "kT = 10 eV": {"value": 9.5e-14, "with_the_methods'_highest_and_lowest_ionisation_energies": [9.4e-14, 9.6e-14]}}, "on_G₀W₀'s_levels": {"G₀W₀_levels_[binding_eV,kinetic_eV,electrons,make-up]": [[11.5, 53.5, 2, "66% O 2p"], [12.1, 25.3, 2, "99% Cl 3p"], [12.1, 46.0, 2, "47% O 2p, 31% Cl 3p"], [12.3, 25.0, 4, "96% Cl 3p"], [12.8, 23.4, 4, "98% Cl 3p"], [13.2, 28.5, 2, "69% Cl 3p"], [14.4, 25.4, 2, "66% Cl 3p"], [14.6, 22.1, 2, "68% Cl 3p"], [15.9, 40.2, 2, "38% O 2p, 23% C 2p"], [16.3, 31.2, 4, "34% C 2p, 22% O 2p"], [18.6, 27.7, 2, "28% Cl 3p, 21% Ge 4s"], [23.0, 42.0, 2, "37% C 2s, 30% H 1s"], [25.4, 14.9, 4, "86% Cl 3s"], [26.6, 14.1, 2, "74% Cl 3s"], [31.6, 67.4, 2, "64% O 2s"], [281.3, 435.6, 2, "99% C 1s", "DFT's"], [523.7, 793.8, 2, "100% O 1s", "DFT's"]], "BEB_cross_section_Å²": {"12 eV": 0.0296, "15 eV": 1.77, "20 eV": 5.79, "30 eV": 11.5, "50 eV": 16.2, "70 eV": 17.2, "100 eV": 16.7, "200 eV": 13.1, "500 eV": 7.59, "1000 eV": 4.57}, "its_peak": {"eV": 73, "Å²": 17.2}, "BEB_rate_coefficient_for_Maxwellian_electrons_m³_per_s": {"kT = 2 eV": 2.3e-16, "kT = 3 eV": 2.5e-15, "kT = 5 eV": 1.9e-14, "kT = 10 eV": 1.1e-13}, "agreement": "Its first level, at 11.55 eV, is 4% above ωB97M-V's vertical ionisation energy. Its peak is 12% above that on Hartree–Fock's levels, and its rate at kT = 3 eV is 31% above theirs."}, "in_ωB97M-V": {"dipole_moment_D": 1.62, "mean_polarisability_Å³": 12.8}, "atoms_in_ωB97X-D3(BJ)_Å": "Ge 0.000 0.000 0.000; Cl -0.995 0.446 -1.797; Cl -0.331 1.534 1.424; Cl 2.089 -0.143 -0.330; C -0.108 -2.059 1.790; O -0.631 -1.516 0.577; H 0.962 -2.268 1.699; H -0.275 -1.379 2.632; H -0.640 -2.992 1.975", "run_times": ["ωB97X-D3(BJ) relaxations of a neutral species, with its vibrations, and its single points in four functionals and with spin–orbit coupling, and its ions at that structure, its Hartree–Fock orbitals and its dipole in small fields, in PySCF (9 atoms): 599 s on 8 vCPUs (Intel Xeon).", "ωB97X-D3(BJ) single points of a neutral and its cation, with the neutral's Hartree–Fock orbitals and G0W0 levels, in PySCF (9 atoms): 165 s on 4 vCPUs (Intel Xeon)."]}